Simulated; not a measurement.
{"formula": "TlAg2ReBr8", "space_group": "P2/m", "property": "refractive index and optical absorption", "method": {"name": "r²SCAN+rVV10 by independent particles, moved to HSE06's gap, without excitons, local fields, phonons or spin–orbit coupling", "program": "dft", "known_error": "We have no test on magnets, and in our tests on 54 other crystals with direct gaps over 1.2 eV, it missed the refractive index measured below the gap by 3% on average."}, "notes": ["Spin–orbit coupling, which is left out, may change the gap and this spectrum.", "The onsets share the error of HSE06's gap. In our one test on a magnet of a 4d or 5d metal HSE06's gap was about 2 eV wider than the measured one, and in 44 magnetic insulators of 3d metals it missed by 0.7 eV on average.", "The remaining notes are on the crystal's structure and ground state.", "Without a U, the gap in r²SCAN+rVV10 of a compound with moments on an open d shell can be several times too narrow.", "The magnetic orders were compared without spin–orbit coupling, which is strong on Re, and can change which is lowest.", "r²SCAN+rVV10 can choose the wrong magnetic order, or give one to a crystal that really has none."], "values": {"refractive_index_at_long_wavelengths": 3.32, "electronic_permittivity": 11.0, "refractive_index_at_589_nm": 1.83, "refractive_index_at_589_nm_by_polarisation": {"along b": 1.15, "at 30° from c": 1.85, "at 36° from a": 2.41}, "birefringence_at_long_wavelengths": 1.401, "birefringence_at_589_nm": 1.259, "abbe_number": null, "onset_of_direct_absorption_at_1_per_μm_eV": 0.6, "onset_above_band_gap_eV": 0.01, "onset_of_direct_absorption_at_10_per_μm_eV": 0.65, "direct_absorption_at_589_nm_per_μm": 15, "efficiency_of_an_ideal_solar_cell_0.5_μm_thick_by_direct_absorption_percent": 18.2}, "structure": {"cell": {"a": 6.01, "b": 8.36, "c": 6.808, "beta": 95.18}, "sites": [["Tl", "1a", 0, 0, 0], ["Ag", "2k", 0, 0.2287, 0.5], ["Re", "1b", 0, 0.5, 0], ["Br", "2m", 0.2859, 0, 0.6718], ["Br", "2n", 0.224, 0.5, 0.7065], ["Br", "4o", 0.2523, 0.2894, 0.16]], "relaxed_in": "r²SCAN+rVV10", "starting_structure": "a calculated one from the Alexandria database"}, "ground_state": {"method": "r²SCAN+rVV10", "program": "dft", "energy_above_hull_meV_per_atom": 38, "magnetic_order": "antiferromagnetic"}, "notes_on_the_results": {"notes": ["Every transition is moved up by 0.45 eV, which makes the least direct gap 0.60 eV, as in HSE06. That is also its band gap, to within 0.02 eV.", "The transition across r²SCAN+rVV10's least direct gap is weak: its Kane energy 2|p|²/m is 0.35 eV, as a mean over polarisations. The first transition at that point whose mean Kane energy is 1 eV or more lies 0.54 eV higher. But absorption is strong just above that gap, so the transition across the least direct gap doesn't describe the edge.", "Some polarisation reaches 1 per μm at 0.60 eV, and at 1.05 eV all of them do, a spread of 0.46 eV. The first polarisation lies at 40° from c and the last at 46° from a, 90° apart.", "Up to 8 eV, the mean ε₂, smoothed by 0.1 eV, has peaks of 9.0 at 0.7 eV, 8.9 at 1.3 eV, 2.7 at 3.3 eV and 5.7 at 7.2 eV.", "Light of 589 nm lies above the direct gap, so the index there is the real part of a complex one, which we haven't tested and which can change fast with the wavelength. The mean index doesn't rise from 656 nm to 486, where it is 1.93 and 1.84, so it has no Abbe number.", "Sunlight (AM1.5G) offers 63.0 mA/cm² above the band gap of 0.58 eV, of which a film 500 nm thick on a mirror, with no reflection at its front, absorbs 62.4. With only the radiative loss of a perfect absorber with that gap, a film's efficiency would be 18.2%. That is as uncertain as the absorption near the edge.", "The shift exceeds the gap that it corrects, so the strength of the absorption near the edge is uncertain. Where that absorption is strong, the index is uncertain too, even at long wavelengths. In a magnet one shift for all transitions is crude, and those within an ion's own shell, which colour many such crystals, are missing. Local fields would lower the index and the absorption most for light polarised perpendicular to its layers. In our tests on four layered semiconductors, that index less the one within the layers was 0.2 to 0.6 too high, so a large birefringence may be half the real one, and a small one many times too small or of the wrong sign. With Tl, spin–orbit coupling could lower the edge by anything from almost nothing to about 1.2 eV, and no value from this spectrum is corrected for that. If p, d or f levels of Tl and Re form a band edge, spin–orbit coupling mixes them, which can brighten a weak or forbidden transition, though not one that parity forbids, and can shrink the spread between polarisations.", "The remaining notes are on the crystal's structure and ground state.", "The crystal's relaxation began in space group P-1 with 12 atoms in the primitive cell, and ended within 0.03 Å of the higher symmetry of space group P2/m."]}, "run_times": {"this_property": ["HSE06 single point with band energies, 3 runs (24 atoms, 12 k-points, bands at 7 k-points, spin-polarised): 94 s to 2.2 min each on 32 vCPUs (Intel Xeon), summing to 5.9 min.", "PBEsol+U single point, 6 runs (24 atoms, 4 k-points, spin-polarised): 14 to 26 s each on 4 vCPUs (Intel Xeon), summing to 2.0 min.", "PBEsol+U search for the lowest filling of the orbitals (24 atoms, 4 k-points, spin-polarised, light settings): 21 s on 4 vCPUs (Intel Xeon).", "r²SCAN+rVV10 single point with independent-particle optics (24 atoms, 126 k-points, 63-point k-mesh for the optics, 253 bands, k·p interpolation between the k-points, spin-polarised): 1.7 min on 16 vCPUs (AMD EPYC).", "r²SCAN+rVV10 single point with independent-particle optics (24 atoms, 126 k-points, 1 k-point for the optics, 41 empty bands, spin-polarised): 2.9 min on 16 vCPUs (Intel Xeon).", "Together these used 4.5 vCPU-hours."]}}